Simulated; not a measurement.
{"formula": "NaInTe2", "space_group": "I4/mcm", "property": "the gap's shift by zero-point motion and by warming, and its slope", "method": {"name": "the gap with temperature, starting from the crystal as relaxed in r²SCAN+rVV10", "program": "VASP 6.6.1; our DFT code; the learned potential PET-OMAD; the learned potential PET-MAD", "settings": {"functional": "r2SCAN"}, "run_in": "r²SCAN", "in_general": "Second-order perturbation theory (Allen, Heine and Cardona, non-adiabatic) shifts the ground state's band edges by PBEsol's or r²SCAN's harmonic phonons, corrected for long polar waves. Thermal expansion comes from a learned potential, which relaxes the crystal itself, and its effect from the ground state's method. Anharmonicity, spin–orbit coupling and excitons are omitted. PBE's zero-point shifts mostly lie within 25% of measured ones (Miglio and others, 2020), and slopes are usually too gentle. A run that names no functional takes r²SCAN where the tool allows that for the crystal, and otherwise PBEsol. In our tests on 15 crystals, r²SCAN's zero-point shifts were 40% over measured ones at the median. PBEsol's shifts are ABINIT's or Quantum ESPRESSO 7.5's, with our own pseudopotentials. r²SCAN's are VASP's, from displaced supercells. Our scripts join the sums and work out α, the expansion, supercells' force constants and, outside ABINIT, the longest waves.", "caveats": ["Its expansion is a learned potential's. Such potentials' expansions are typically 10 to 20% off measurement, and they often err on which axis expands more."]}, "caution": "Some of these results are doubtful; see the notes after them.", "values": {"zero-point_shift_of_the_gap_with_r²SCAN's_phonons_in_meV": null, "shift_of_the_gap_at_300_K_from_the_static_crystal's_with_r²SCAN's_phonons_in_meV": null, "change_of_the_gap_with_temperature_near_300_K_with_r²SCAN's_phonons_in_meV/K": null, "change_of_the_gap_with_temperature_near_300_K_at_a_fixed_lattice_with_r²SCAN's_phonons_in_meV/K": null, "zero-point_shift_of_the_gap_at_a_fixed_lattice_with_r²SCAN's_phonons_in_meV": null, "shift_of_the_gap_at_300_K_at_a_fixed_lattice_with_r²SCAN's_phonons_in_meV": null, "band_gap_at_300_K_with_r²SCAN's_phonons_in_eV": null, "Fröhlich_coupling_α_of_the_more_strongly_coupled_carrier_with_r²SCAN's_phonons": null}, "structure": {"cell": {"a": 8.279, "c": 7.198}, "sites": [["Na", "4a", 0, 0, 0.25], ["In", "4b", 0, 0.5, 0.25], ["Te", "8h", 0.1855, 0.6855, 0]], "relaxed_in": "r²SCAN+rVV10", "starting_structure": "a measured one from the Crystallography Open Database"}, "notes_on_the_results": {"notes": ["The gap with temperature, by the non-adiabatic theory of Allen, Heine and Cardona in VASP, with r²SCAN's electrons and harmonic phonons in the ground state's own cell: not settled. In r²SCAN a phonon branch is imaginary or nearly so between the wave vectors that were calculated. Either the crystal is close to a distortion or the interpolation fails, and harmonic averages can't be trusted. What was calculated follows, but may be far off, and counts as no value. Between the ground state's band edges this calculation has a gap of 0.97 eV.", "At a fixed lattice, zero-point motion moves the valence edge (at a point near k = (0.19, 0.19, 0)) by +32 meV and the conduction edge (at the zone-boundary point k = (1, 0, 0)) by −31, and so the gap by −63. At 300 K these are +77, −81 and −158 meV.", "For comparison, the long-range field of polar phonons alone would bind a hole by 25 meV (α = 1.6, with ⟨√m⟩² = 0.58 electron masses), and an electron by 17 meV (α = 1, with ⟨√m⟩² = 0.24 electron masses). That is Fröhlich's αħω, with ε∞ = 8.2, ε₀ = 19.3 and a mean polar phonon of 16 meV. The Born charges and ε∞ are by perturbation theory in our DFT code, with r²SCAN.", "The phonons' mean energy is 12 meV. The atoms' root mean square displacements along one axis at 0 and 300 K are, in pm: Na 9.8 and 24.9; In 4.4 and 13.6; Te 4.5 and 13.9.", "The thermal expansion is by the quasi-harmonic approximation to first order, in the learned potential PET-OMAD, on a structure that the potential relaxed and DFT didn't. Put on the ground state's own cell, it changes the volume by +0.64% at 0 K and +3.72% at 300 K, by which temperature it has changed a by +1.49% and c by +0.71%. In r²SCAN+rVV10 that moves the gap by +10 and +59 meV, with a slope of +0.196 meV/K near 300 K. Such potentials' expansions are typically 10 to 20% off measurement, and they often err on which axis expands more. A check by a second learned potential gave no usable result.", "At a fixed lattice, the gap changes by −0.394 meV/K near 300 K. With the expansion's +10 and +59 meV, its shifts at 0 and 300 K would be −53 and −99 meV, with a slope of −0.197 meV/K, but those totals count as no value. None of these shifts is settled.", "The phonons were calculated in one supercell, of 128 atoms and with one wave vector for its electrons, and interpolated to a mesh of 12×12×12, with a correction for longer polar waves. Halving that mesh moves the shifts at 0 and 300 K by 26 and 9 meV, and the slope by 0.08 meV/K. The sum's broadening, of 20 meV, makes the polar phonons' part of the slope a tenth or two too steep. Some phonons come out imaginary or next to zero from the interpolation, and the imaginary ones are left out. Na moves so far that anharmonicity, which is left out, probably matters at 300 K. Spin–orbit coupling is left out, which with Te can change an edge and its shift.", "In a first supercell, of 64 atoms, a phonon branch came out imaginary or nearly so between the calculated wave vectors, so the run was repeated in one of 128 atoms, whose result this is. The first supercell's shifts at a fixed lattice, at 0 and 300 K, were −63 and −136 meV, with a slope of −0.322 meV/K."]}, "run_times": {"this_calculation": ["Our DFT code, r²SCAN single point (8 atoms, 5×5×5 k-mesh): 6 s on 4 vCPUs (AMD EPYC).", "Our DFT code, r²SCAN DFPT permittivity and Born charges with their ground state (8 atoms, 5×5×5 k-mesh, further k-points of its own for the field's response): 35 s on 16 vCPUs (AMD EPYC).", "The learned potential PET-OMAD, relaxation, and quasi-harmonic phonons in supercells (8-atom unit cell): 66 s on 4 vCPUs (Intel Xeon).", "Our DFT code, r²SCAN+rVV10 single point, 4 runs (8 atoms, 192 k-points): 15 s each on 4 vCPUs (Intel Xeon), summing to 60 s.", "Our DFT code, r²SCAN+rVV10 single point with band energies, 5 runs (8 atoms): from 13 s (32 k-points, bands at 14 k-points) to 17 s (5×5×5 k-mesh, bands at 30 k-points) on 4 vCPUs (Intel Xeon), summing to 77 s.", "The learned potential PET-MAD, relaxation, and quasi-harmonic phonons in supercells (8-atom unit cell): 2.2 min on 4 vCPUs (AMD EPYC)."]}}